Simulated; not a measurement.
{"formula": "La2CoSb4", "space_group": "P-4m2", "property": "magnetic ground state among collinear orders", "method": {"name": "r²SCAN+rVV10", "program": "dft", "known_error": "On metals of V to Ni other than oxides and halides in our tests, it told rightly whether a magnet has a net moment or is an antiferromagnet in 82 of 96, made strong magnets' net moments 14% too large on average, and gave moments to 13 of 22 that have no magnetic order. Its competing phases and elements may have used any of our builds. Put on one zero, their energies agreed within 0.13 meV per atom in nine of ten, but about one magnetic run in fifty ended in another state."}, "notes": ["The moments are spins alone, and a site's is that within a sphere whose radius is about 0.4 of its atom's shortest bond.", "The values with spin–orbit coupling rest on a further run, with no atom moved and the spins started along c. All the others leave it out.", "r²SCAN puts the magnetic metals Cr, Fe and Co too low in energy beside many of their compounds, so one that has been made can seem unstable, most of all where that element is among its competing phases.", "Plain r²SCAN's moments in the antiferromagnetic metals that we tested were about right where the measured ones are large, but 1 to 2 μB too high where those are about 2 μB or less. Plain r²SCAN also gives moments, small or large, to many metals that have no magnetic order."], "caution": "Some of these results are doubtful; see the notes after them.", "values": {"magnetic_order": "antiferromagnetic", "kind_of_order_is_decided_in_this_method": true, "net_moment_μB_per_formula_unit": 0.0, "site_moments_μB": {"Co": [1.64, -1.64]}, "with_spin_orbit": {"sizes_of_spin_moments_μB": {"Co": 1.64}}, "without_it_on_the_same_k_points": {"sizes_of_spin_moments_μB": {"Co": 1.64}}, "list_of_orders": [{"order": "the ground state's order (spins opposed in half of the Co–Co pairs at 4.43 Å and all at 9.87 Å)", "energy_meV_per_magnetic_atom": -37}, {"order": "spins opposed in half of the Co–Co pairs at 4.43 Å and none at 9.87 Å", "energy_meV_per_magnetic_atom": -34}, {"order": "spins opposed in all of the Co–Co pairs at 4.43 Å and all at 9.87 Å", "energy_meV_per_magnetic_atom": -19.0}, {"order": "spins opposed in all of the Co–Co pairs at 4.43 Å and none at 9.87 Å", "energy_meV_per_magnetic_atom": -17.6}, {"order": "parallel spins", "energy_meV_per_magnetic_atom": 0}]}, "structure": {"cell": {"a": 4.422, "c": 9.895}, "sites": [["La", "2g", 0, 0.5, 0.2365], ["Co", "1a", 0, 0, 0], ["Sb", "1c", 0.5, 0.5, 0.5], ["Sb", "1d", 0, 0, 0.5], ["Sb", "2g", 0, 0.5, 0.8767]], "relaxed_in": "r²SCAN+rVV10", "starting_structure": "a calculated one from the Materials Project"}, "ground_state": {"method": "r²SCAN+rVV10", "program": "dft", "energy_above_hull_meV_per_atom": 70}, "notes_on_the_results": {"notes": ["By their coarse meshes of k-points, the list's energies can be several meV off.", "Spins are opposed in half of the Co–Co pairs at 4.42 Å and in all at 6.25 Å. The spins form alternating (101) layers, 4.0 Å apart.", "This is the lowest state found from seven collinear starts. The list's distances and energies, per Co, are from rougher runs with fewer k-points, on the structure relaxed from parallel spins. With the two compared states relaxed and with the full k-points, this state lies 28 meV per Co below parallel spins. The list leaves out further states, from +4.1 up."]}}